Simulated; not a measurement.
{"molecule": "ScH(tBu)2", "what": "The cross section and rate for the ionisation of bis(tert-butyl)hydridoscandium by electrons, with its polarisability, in the gas", "formula": "C8H19Sc", "ligands": {"tBu": "tert-butyl"}, "about": "Each species is calculated as one molecule in vacuum, in its lowest form found. Molecules are chosen to fill series, and some have never been made.", "note": "ScH(tBu)2 has 1 further Sc–H contact at a bonding distance (2.30 Å) and 1 further Sc–C contact at a bonding distance (2.42 Å).", "series": ["The ions of MH(tBu)2, in the gas", "The ions of ScHX2, in the gas"], "method": {"structure": "The lowest form found of the neutral, a singlet, from starts that the learned potential OrbMol-v2 proposed. It was relaxed in ωB97X-D3(BJ), in PySCF.", "cross_section": "The binary-encounter-Bethe (BEB) model of Kim and Rudd (Phys. Rev. A 50, 3954), a formula with no fitted constant, on the binding and kinetic energies of Hartree–Fock orbitals from PySCF 2.15.1. Those are in def2-TZVP. The level with the largest share (61%) of the orbital that ωB97X-D3(BJ)'s ion lacks is moved to ωB97M-V's vertical ionisation energy, as is any that lies above that, and the others keep Hartree–Fock's energies, which are often too deep. The rates depend strongly on those levels, so they're rougher than the peak. It's the total over all the ions that a collision gives, but leaves out excitation followed by autoionisation. Orbitals of like energies are listed together. Atoms beyond Ne have that basis uncontracted, and SBKJC core potentials, after Huo and Kim (Chem. Phys. Lett. 319, 576). Ionisation from those cores is left out.", "on_G₀W₀'s_levels": "The same sum, on ωB97X-D3(BJ)'s orbitals in that basis, with their binding energies from PySCF's G₀W₀ (density-fitted, by analytic continuation), and with no level moved. Each estimates a band of the photoelectron spectrum, without spin–orbit coupling, though beyond about 20 eV a real band often breaks up into satellites. Levels that DFT puts deeper than 40 eV only keep DFT's energies, and are marked so. A level's make-up is Löwdin's, in the free atoms' orbitals.", "dipole_and_polarisability": "ωB97M-V without its VV10 term, in PySCF, with all electrons in x2c-TZVPPall and diffuse functions. The polarisability is the electronic part alone, from the dipole in small static fields."}, "checks_against_measurements": ["On 1 measured peak cross section of a transition metal's compound, BEB on Hartree–Fock's levels is off by 0.30 Å² (2.0%), but that is too few to judge. BEB on G₀W₀'s levels is off by 9.7%.", "The rates, and the cross sections away from the peak, aren't checked.", "On 23 measured first photoelectron bands of transition metals' compounds (mostly closed shells), G₀W₀ is off by a mean of 0.25 eV (2.6%) and at most 0.7 eV, which passes the limit of 5% that was set beforehand. Their deeper levels aren't checked.", "On 16 measured polarisabilities (of hydrides, halides, three metallocenes and OsO4), ωB97M-V is off by a mean of 0.31 Å³ (3.6%), which passes the limit of 6% that was set beforehand, as do its trends. It had no case like this one, so this counts as unchecked."], "vertical_ionisation_energy_eV": {"ωB97M-V": 7.47, "PBE0-D3(BJ)": 7.13, "r²SCAN-D4": 6.94, "B2GP-PLYP-D3(BJ)": 7.41}, "Hartree–Fock_orbitals_[binding_eV,kinetic_eV,electrons]": [[8.4, 34.7, 2, "moved to the ionisation energy"], [8.5, 38.2, 2], [10.0, 17.7, 2], [12.6, 34.2, 4], [13.0, 33.9, 4], [14.1, 28.0, 4], [14.3, 26.9, 2], [14.6, 26.3, 2], [15.0, 26.3, 4], [15.9, 25.8, 2], [16.4, 25.5, 6], [16.6, 24.8, 2], [17.0, 23.3, 2], [20.0, 35.1, 4], [25.2, 34.5, 4], [25.7, 34.5, 4], [29.1, 34.9, 4], [43.7, 56.7, 6], [71.3, 32.5, 2], [305.2, 435.9, 16]], "BEB_cross_section_Å²": {"8 eV": 0.131, "10 eV": 0.899, "12 eV": 2.06, "15 eV": 4.34, "20 eV": 9.95, "30 eV": 18.1, "50 eV": 24.7, "70 eV": 26.0, "100 eV": 25.2, "200 eV": 19.8, "500 eV": 11.5, "1000 eV": 6.96}, "its_peak": {"eV": 72, "Å²": 26.0}, "BEB_rate_coefficient_for_Maxwellian_electrons_m³_per_s": {"kT = 2 eV": {"value": 1.2e-15, "with_the_methods'_highest_and_lowest_ionisation_energies": [1.2e-15, 1.5e-15]}, "kT = 3 eV": {"value": 7.1e-15, "with_the_methods'_highest_and_lowest_ionisation_energies": [7.1e-15, 8.1e-15]}, "kT = 5 eV": {"value": 3.9e-14, "with_the_methods'_highest_and_lowest_ionisation_energies": [3.9e-14, 4.2e-14]}, "kT = 10 eV": {"value": 1.9e-13, "with_the_methods'_highest_and_lowest_ionisation_energies": [1.9e-13, 1.9e-13]}}, "on_G₀W₀'s_levels": {"G₀W₀_levels_[binding_eV,kinetic_eV,electrons,make-up]": [[7.6, 37.5, 2, "60% C 2p, 21% H 1s"], [7.7, 41.7, 2, "56% C 2p, 22% Sc 3d"], [9.0, 20.0, 2, "63% H 1s"], [11.7, 34.8, 4, "74% C 2p, 22% H 1s"], [12.0, 34.6, 4, "73% C 2p, 22% H 1s"], [13.3, 28.4, 6, "59% C 2p, 39% H 1s"], [13.9, 26.8, 4, "60% C 2p, 36% H 1s"], [14.0, 27.4, 2, "59% C 2p, 36% H 1s"], [14.8, 26.5, 2, "69% C 2p, 26% H 1s"], [15.2, 26.0, 6, "66% C 2p, 28% H 1s"], [15.5, 24.6, 4, "64% C 2p, 29% H 1s"], [17.8, 36.1, 4, "42% C 2p, 28% C 2s"], [22.2, 35.3, 4, "47% C 2s, 33% H 1s"], [22.6, 35.4, 4, "48% C 2s, 33% H 1s"], [25.0, 35.7, 4, "64% C 2s, 20% H 1s"], [37.5, 55.9, 6, "98% Sc 3p"], [60.9, 32.1, 2, "96% Sc 3s", "DFT's"], [279.3, 435.5, 16, "99% C 1s", "DFT's"]], "BEB_cross_section_Å²": {"8 eV": 0.15, "10 eV": 1.25, "12 eV": 2.55, "15 eV": 5.65, "20 eV": 12.3, "30 eV": 21.4, "50 eV": 28.3, "70 eV": 29.4, "100 eV": 28.2, "200 eV": 22.0, "500 eV": 12.7, "1000 eV": 7.66}, "its_peak": {"eV": 70, "Å²": 29.4}, "BEB_rate_coefficient_for_Maxwellian_electrons_m³_per_s": {"kT = 2 eV": 1.5e-15, "kT = 3 eV": 9e-15, "kT = 5 eV": 4.8e-14, "kT = 10 eV": 2.2e-13}, "agreement": "Its first level, at 7.61 eV, is 2% above ωB97M-V's vertical ionisation energy. Its peak is 13% above that on Hartree–Fock's levels, and its rate at kT = 3 eV is 27% above theirs."}, "in_ωB97M-V": {"dipole_moment_D": 1.87, "mean_polarisability_Å³": 21.8}, "atoms_in_ωB97X-D3(BJ)_Å": "Sc 0.000 0.000 0.000; H 1.554 0.901 -0.524; C -2.823 0.484 1.749; C -1.490 0.949 1.195; C -1.596 2.043 0.136; C -0.458 1.324 2.255; H -2.693 -0.367 2.440; H -3.496 0.146 0.943; H -3.358 1.277 2.310; H -0.657 2.156 -0.473; H -1.739 3.063 0.544; H -2.419 1.845 -0.571; H -0.592 2.339 2.678; H 0.590 1.352 1.853; H -0.461 0.609 3.094; C 0.581 -2.607 -1.699; C -0.264 -2.067 -0.550; C -1.656 -2.684 -0.491; C 0.468 -2.240 0.792; H 0.779 -3.695 -1.605; H 0.075 -2.454 -2.667; H 1.564 -2.105 -1.764; H -2.207 -2.512 -1.431; H -1.627 -3.783 -0.332; H -2.265 -2.256 0.325; H 0.681 -3.286 1.072; H -0.119 -1.820 1.641; H 1.465 -1.736 0.793", "run_times": ["ωB97X-D3(BJ) relaxations of a neutral species, with its vibrations, and its single points in four functionals and with spin–orbit coupling, and its ions at that structure, its Hartree–Fock orbitals and its dipole in small fields, in PySCF (28 atoms): 1,019 s on 16 vCPUs (Intel Xeon).", "ωB97X-D3(BJ) single points of a neutral and its cation, with the neutral's Hartree–Fock orbitals and G0W0 levels, in PySCF (28 atoms): 374 s on 16 vCPUs (AMD EPYC)."]}